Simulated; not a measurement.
{"formula": "SrV2O6", "space_group": "C2/m", "property": "relaxed structure and formation energy", "method": {"name": "r²SCAN", "program": "dft", "known_error": "On oxides and halides in our tests, it missed measured formation enthalpies by 0.07 eV per atom and volumes by 1% on average. Its competing phases and elements may have used any of our builds. Put on one zero, their energies agreed within 0.13 meV per atom in nine of ten, but about one magnetic run in fifty ended in another state."}, "notes": ["A learned potential took the relaxation's first steps, and DFT finished it. No distortion of lower symmetry was looked for, except any that an order of spins or orbitals brings, so the crystal may be unstable against one.", "The hull is built from a list of measured and predicted phases of these elements, in the same method. Most of those were relaxed by a learned potential and then loosely by DFT, which in a few left the potential's cell as it was.", "In our tests the cohesive energies of 22 transition metals missed by 0.4 eV per atom on average, and a compound carries its elements' errors in proportion.", "A label such as O1 counts that element's sites, in the structure's order.", "The formation energy is relative to fcc Sr (ferromagnetic in r²SCAN, unlike the real metal; the moments lower that metal by about 8 meV per Sr atom), bcc V and O₂ molecules.", "In our tests on thirteen oxides of pentavalent V, the gap in r²SCAN was from 13% narrower than the measured one to 30% wider, and more often wider."], "structure": {"cell": {"a": 9.298, "b": 3.635, "c": 7.397, "beta": 109.35}, "sites": [["Sr", "2a", 0, 0, 0], ["V", "4i", 0.1858, 0, 0.6307], ["O", "4i", 0.0244, 0, 0.6794], ["O", "4i", 0.3019, 0, 0.4355], ["O", "4i", 0.3184, 0, 0.8488]], "relaxed_in": "r²SCAN", "before_relaxation": {"source": "a calculated one from the Alexandria database", "space_group": "C2/m", "cell": {"a": 9.48, "b": 3.711, "c": 7.459, "beta": 111.42}, "sites": [["Sr", "2a", 0, 0, 0], ["V", "4i", 0.181, 0, 0.6227], ["O", "4i", 0.0207, 0, 0.6771], ["O", "4i", 0.3034, 0, 0.4379], ["O", "4i", 0.3196, 0, 0.8478]]}}, "values": {"formation_energy_eV_per_atom": -2.788, "energy_above_hull_meV_per_atom": 33, "cohesive_energy_eV_per_atom": 5.92, "band_gap_eV": 2.84, "gap_is_direct": false, "least_direct_gap_eV": 2.96, "density_g_per_cm3": 4.02, "volume_Å3_per_atom": 13.1, "magnetic_order": "none", "dimensions_of_bonding": 3, "is_polar": false, "nearest_neighbours_Å": {"V–O": 1.66, "Sr–O": 2.46}, "neighbours": {"Sr": "6 O (2 at 2.46 and 4 at 2.48 Å) [SrO₆ octahedron, angles 80 to 100°]", "V": "5 O (2 at 1.66 to 1.67 and 3 at 1.90 to 2.07 Å, the nearest two 103° apart) [distorted VO₅ square pyramid; 1 more O at 2.47 Å]", "O1": "1 V at 1.66 Å and 1 Sr at 2.46 Å", "O2": "3 V (2 at 1.90 and 1 at 2.07 Å)", "O3": "1 V at 1.67 Å and 2 Sr at 2.48 Å"}, "shortest_distances_of_other_pairs_Å": {"V–V": 3.16, "Sr–Sr": 3.63, "Sr–V": 3.68}, "lowest_mixture_of_other_formulas": [{"formula": "Sr2V2O7", "space_group": "P4_1", "share_of_atoms": 0.611, "formation_energy_eV_per_atom": -3.033}, {"formula": "V2O5", "space_group": "P4/n", "share_of_atoms": 0.389, "formation_energy_eV_per_atom": -2.478, "structure_is_from": "our own calculations"}], "energy_above_that_mixture_meV_per_atom": 29}, "measured": ["Measured on SrV2O6 (Pnma): volume 12.49 Å³/atom (diffraction)."], "notes_on_the_results": {"notes": ["Through its 6 O, Sr shares edges with 2 Sr, and corners with 6 V. Through its 5 O, V shares edges with 2 V, and corners with 3 Sr and 2 V (V–O–V 147°).", "The crystal lies 33 meV per atom above another structure of this formula, a measured one (COD 1540209) in space group Pnma. That structure has a formation energy of −2.821 eV per atom and 12.5 Å³ per atom, and is listed with 36 atoms in its primitive cell. On its own mesh of k-points, that structure's gap is 3.1 eV in r²SCAN.", "The V₂O₅ in the mixture lies 12 meV per atom below a measured form, which is in space group Pmmn (COD 2020756).", "No moments survive from a start with parallel spins.", "The band gap is indirect, from the zone-boundary point k = (0.5, 0.5, 0) to the zone-boundary point k = (1, 0, 0). The least direct gap lies at a point near k = (0.48, 0.37, −0.03). Here k is in the reciprocal axes of the conventional cell."]}, "run_times": {"relaxation_and_ground_state": ["The learned potential PET-OMat, first guess at the structure, which DFT may not use (9 atoms): 8 s on 4 vCPUs (AMD EPYC).", "r²SCAN single point, 2 runs (9 atoms): 8 s (72 k-points, spin-polarised) and 13 s (384 k-points) on 4 vCPUs (AMD EPYC).", "r²SCAN relaxation (9 atoms, 72 k-points, 9 steps): 16 s on 4 vCPUs (AMD EPYC).", "r²SCAN single point with band energies, 2 runs (9 atoms, 100 k-points): 6 s (bands at 27 k-points) and 11 s (bands at 154 k-points) on 4 vCPUs (AMD EPYC).", "Together these used 4.1 vCPU-minutes."]}}